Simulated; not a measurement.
{"formula": "Rb4ThMo4O16", "space_group": "C2/c", "property": "point defect", "of": {"defect": "F on O's site", "site": ["O", "8f", 0.1834, 0.2852, 0.0804]}, "method": {"name": "r²SCAN supercell at one k-point, searched from several starting structures in PBEsol, corrected for its size, and set against HSE06's band edges", "program": "VASP 6.6.1, with our DFT code for the band edges and the permittivity, and pydefect 0.10.1 for the correction"}, "notes": ["Only the nearest neighbours are listed, so longer bonds may be left out. In such a compound of Mo, HSE06's gap may be too wide as well as too narrow, and the levels' depths err with it. The edges' error also passes into the formation energies of charged states, and of those with a shallow or localised carrier.", "The remaining notes are on the crystal's structure and ground state.", "In a wide-gap oxide of Ti, V, Nb, Ta, Mo or W, the gap in r²SCAN is typically 0 to 15% below the measured edge of absorption, by our tests."], "caution": "Some of these results are doubtful; see the notes after them.", "structure": {"cell": {"a": 26.921, "b": 6.39, "c": 11.408, "beta": 114.05}, "sites": [["Rb", "8f", 0.1106, 0.2483, 0.2058], ["Rb", "8f", 0.2253, 0.2523, 0.6494], ["Th", "4e", 0, 0.7475, 0.25], ["Mo", "8f", 0.0509, 0.2453, 0.474], ["Mo", "8f", 0.1637, 0.2176, 0.9182], ["O", "8f", 0.0027, 0.0535, 0.381], ["O", "8f", 0.0318, 0.362, 0.5919], ["O", "8f", 0.0554, 0.4408, 0.3678], ["O", "8f", 0.0911, 0.1583, 0.8393], ["O", "8f", 0.114, 0.1328, 0.5546], ["O", "8f", 0.1806, 0.4221, 0.8389], ["O", "8f", 0.1834, 0.2852, 0.0804], ["O", "8f", 0.1976, 0.01, 0.4051]], "relaxed_in": "r²SCAN", "starting_structure": "a measured one from the Crystallography Open Database"}, "values": {"host_band_gap_eV": 5.15, "stable_charges": [1, 0], "transition_levels": [{"charges": "+1/0", "above_valence_band_eV": 4.14, "below_conduction_band_eV": 1.0}], "formation_energy_with_fermi_level_at_valence_band_top_eV": {"+1": -2.59, "0": 1.55, "-1": 6.78}, "formation_energy_with_fermi_level_in_mid_gap_eV": -0.02, "growth_for_these_energies": {"favours_the_defect": "most", "chemical_potentials_from_elements_at_0_K_eV": {"F": -3.56, "O": -2.29}, "in_equilibrium_with": ["solid Rb₈ThMo₆O₂₄ from the Materials Project", "solid MoO₂ from the Materials Project", "solid Rb₂ThF₆ from the Materials Project"]}, "unpaired_electrons": {"+1": 0, "0": 1}, "capture_of_a_carrier": {"charge_before": 0, "captures": "hole", "zero_phonon_line_eV": 4.14, "relaxation_energy_eV": 1.62, "mean_phonon_energy_meV": 67, "huang_rhys_factor": null, "classical_barrier_to_nonradiative_capture_eV": 0.98, "emission_peak_if_radiative_eV": 2.52, "emission_width_at_300_K_eV": 0.84}}, "ground_state": {"method": "r²SCAN", "program": "our DFT code", "energy_above_hull_meV_per_atom": 0, "magnetic_order": "none"}, "notes_on_the_results": {"notes": ["Charges from +1 to −1 were calculated, in a supercell of 100 atoms whose images lie 12.8 Å apart. There, at one mean-value k-point, away from Γ, VASP relaxed 13 defect structures with PBEsol, and then, with r²SCAN, the best at each charge that the defect held. A relaxation stops, often at its first step in the second functional, once it is predicted to gain under 4 meV more in the first or 8 meV in the second, and that gain is counted. One that runs out of steps may have up to 50 meV left. The size correction (after Kumagai and Oba) uses a static permittivity of 7.3 to 10.3 by axis. Of three sites it is on the one that is lowest at a charge of +1, by 0.44 and 0.71 eV in PBEsol. Its other charges were started only there, and on another site its levels may differ. Of the eight sites that O has, only three were calculated.", "Aligned by the mean electrostatic potential, HSE06's valence-band top lies 0.71 eV below r²SCAN's, and its conduction-band bottom 0.37 eV above r²SCAN's, whose gap is 4.06 eV with the supercell's settings. These values leave out spin–orbit coupling, which hardly changes the ground state's gap. Unless it is said below, a deep level stays put while those edges move, so its depth changes by that edge's shift.", "No negative state was found to be stable in the gap (though the crossing (0/−1) lies only 0.08 eV inside the conduction band).", "At a charge of +1, it has 1 Mo at 1.90 Å, where O had 1 Mo at 1.76 Å. At a charge of 0, with one unpaired electron and 84% of the atoms' spin on one Mo, it has 1 Mo at 1.98 Å and 1 Rb at 2.77 Å, where O had 1 Mo at 1.76 Å and 1 Rb at 2.87 Å, and lies 0.3 Å off the site.", "At a charge of 0 the defect can capture a hole from the valence-band top, which frees 4.14 eV. The atoms then move, by 5.9 amu^½ Å in mass-weighted distance, and give 1.62 eV to phonons, so the emission peaks at 2.52 eV. Of that relaxation, 0.37 eV is the correction for the cell's size, mostly for the ions' polarisation beyond it. The motion and its forces are only those within the cell. By the forces that set off that motion, the phonons' mean energy is 67 meV, and so the Huang–Rhys factor is 24. That makes the band 0.78 eV wide at half its height in the cold, and 0.84 eV at 300 K. The two states' parabolas cross 0.98 eV up, which is the classical barrier to capture without light. Any error in HSE06's gap passes into these energies. Stiff modes rule the phonons' mean energy, and far softer ones the atoms' motion, so that Huang–Rhys factor can't be trusted. The hole is taken from its band's edge, though by this method it first traps itself in this crystal, by 0.89 eV, which would lower the zero-phonon line by as much. In our tests in GaN, this method's emission peaks were 0.15 to 0.9 eV too low.", "F₂ and O₂ are taken as no richer than at 1000 K and 1 bar, and all else is at 0 K. With the Fermi level less than 2.59 eV above the valence-band top its energy is below zero, so it would form until it had pushed the Fermi level back."], "on_the_method": {"known_error": "Twenty donors' levels were 0.15 eV from measured ones on average, but the seven deeper than 0.1 eV were 0.4 off and the worst 1.4; formation energies were 0.5 eV off for Schottky and Frenkel pairs, nearly all in halides, and a like calculation of neutral oxygen vacancies was 0.8 eV off."}}, "run_times": {"this_property": ["Our DFT code, r²SCAN single point (50 atoms, 15 k-points): 12 s on 16 vCPUs (AMD EPYC).", "Our DFT code, HSE06 single point with band energies (50 atoms, 9 k-points, bands at 4 k-points): 6.1 min on 32 vCPUs (AMD EPYC).", "Our DFT code, r²SCAN single point with band energies (50 atoms, 36 k-points, bands at 4 k-points): 22 s on 16 vCPUs (AMD EPYC).", "Our DFT code, r²SCAN DFPT Γ-point phonons, permittivity and Born charges with their ground state (50 atoms, 15 k-points, further k-points of its own for the field's response): 4.4 min on 16 vCPUs (AMD EPYC).", "pydefect, finite-size charge corrections, 14 runs: 2 to 4 s each on 4 vCPUs, summing to 34 s.", "Its runs, timed or not, include those on the perfect crystal, and any on an element, but not those behind its hull of competing phases."]}}